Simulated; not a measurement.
{"formula": "Ca3Si5", "space_group": "P-62m", "property": "relaxed structure and formation energy", "method": {"name": "r²SCAN", "program": "dft", "known_error": "On alloys and other crystals with few anions or none in our tests, it missed measured formation enthalpies by 0.05 eV per atom and volumes by 1.5% on average. Its competing phases and elements may have used any of our builds. Put on one zero, their energies agreed within 0.13 meV per atom in nine of ten, but about one magnetic run in fifty ended in another state."}, "notes": ["A learned potential took the relaxation's first steps, and DFT finished it. No distortion of lower symmetry was looked for, except any that an order of spins or orbitals brings, so the crystal may be unstable against one.", "The hull is built from a list of measured and predicted phases of these elements, in the same method. Most of those were relaxed by a learned potential and then loosely by DFT, which in a few left the potential's cell as it was.", "The states at the Fermi level are averaged over about 0.1 eV.", "A label such as Si1 counts that element's sites, in the structure's order.", "The formation energy is relative to fcc Ca and diamond Si.", "Our list of phases has no other structure of this formula, so none was compared."], "values": {"formation_energy_eV_per_atom": -0.433, "energy_above_hull_meV_per_atom": 43, "cohesive_energy_eV_per_atom": 4.13, "band_gap_eV": 0.0, "states_at_fermi_level_per_eV_per_atom": 0.36, "unenhanced_sommerfeld_coefficient_mJ_per_K2_per_mol_of_atoms": 0.85, "density_g_per_cm3": 2.42, "volume_Å3_per_atom": 22.33, "magnetic_order": "none", "dimensions_of_bonding": 3, "is_polar": false, "nearest_neighbours_Å": {"Si–Si": 2.35, "Ca–Si": 3.13}, "neighbours": {"Ca": "10 Si (4 at 3.13, 4 at 3.15 and 2 at 3.20 Å)", "Si1": "3 Si at 2.35 Å and 6 Ca at 3.15 Å", "Si2": "2 Si at 2.35 Å (117° apart) and 6 Ca (4 at 3.13 and 2 at 3.20 Å)"}, "shortest_distances_of_other_pairs_Å": {"Ca–Ca": 4.0}, "lowest_mixture_of_other_formulas": [{"formula": "CaSi2", "space_group": "R-3m", "share_of_atoms": 0.562, "formation_energy_eV_per_atom": -0.431, "structure_is_from": "the Materials Project"}, {"formula": "Ca3Si4", "space_group": "P6_3/m", "share_of_atoms": 0.438, "formation_energy_eV_per_atom": -0.534, "structure_is_from": "the Materials Project"}], "energy_above_that_mixture_meV_per_atom": 43}, "structure": {"cell": {"a": 6.939, "c": 4.285}, "sites": [["Ca", "3f", 0.3348, 0, 0], ["Si", "2d", "1/3", "2/3", 0.5], ["Si", "3g", 0.6766, 0, 0.5]], "relaxed_in": "r²SCAN", "before_relaxation": {"source": "a guess, made by putting other elements into another crystal's structure, and relaxing or resizing it with learned potentials", "space_group": "P-62m", "cell": {"a": 6.86, "c": 4.338}, "sites": [["Ca", "3f", 0.3334, 0, 0], ["Si", "2d", "1/3", "2/3", 0.5], ["Si", "3g", 0.6836, 0, 0.5]]}}, "notes_on_the_results": {"notes": ["The relaxed crystal is itself among the listed phases, one built by analogy with a form of Yb₃Si₅.", "No moments survive from a start with parallel spins."]}, "run_times": {"relaxation_and_ground_state": ["The learned potential PET-MAD, first guess at the structure, which DFT may not use (8 atoms): 16 s on 4 vCPUs (AMD EPYC).", "r²SCAN single point, 4 runs (8 atoms): from 11 s (200 k-points, light settings) to 21 s (588 k-points) on 4 vCPUs (Intel Xeon), summing to 66 s.", "r²SCAN relaxation (8 atoms, 324 k-points, 5 steps): 21 s on 4 vCPUs (Intel Xeon).", "r²SCAN single point with band energies (8 atoms, 324 k-points, bands at 130 k-points): 26 s on 4 vCPUs (Intel Xeon).", "Together these used 8.6 vCPU-minutes."]}}